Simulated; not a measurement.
{"formula": "Mg8Pt2Ga", "space_group": "C2/m", "property": "electric field gradients and quadrupole couplings", "method": {"name": "r²SCAN", "program": "dft", "known_error": "These runs use's own PAW data, which differ from the ground state's."}, "notes": ["The gradients are for atoms at rest. Vzz is the tensor's principal value of largest size. A coupling is the size of eQVzz/h, for the isotope's tabulated quadrupole moment Q (Stone, IAEA, INDC(NDS)-0833, 2021). A site's number counts its element's sites in the structure's order.", "Spin–orbit coupling is left out, which can move the gradients at and beside Pt. In our tests it moved some heavy elements' by next to nothing, and Bi's in Bi₂Se₃ by over half.", "We haven't compared a gradient at Pt with measurement, so the known error doesn't cover it."], "caution": "Some of these results are doubtful; see the notes after them.", "structure": {"cell": {"a": 15.422, "b": 4.491, "c": 6.567, "beta": 113.11}, "sites": [["Mg", "4i", 0.1082, 0, 0.4496], ["Mg", "4i", 0.1717, 0, 0.936], ["Mg", "4i", 0.3089, 0, 0.7231], ["Mg", "4i", 0.4769, 0, 0.2433], ["Pt", "4i", 0.3212, 0, 0.3249], ["Ga", "2a", 0, 0, 0]], "relaxed_in": "r²SCAN", "starting_structure": "a calculated one from the Alexandria database"}, "values": {"sites": {"Mg1": {"Vzz_1e21_V_per_m2": 2.65, "asymmetry": 0.32, "isotope": "25Mg", "quadrupole_coupling_size_MHz": 12.8, "highest_NQR_line_MHz": 3.75}, "Mg2": {"Vzz_1e21_V_per_m2": -0.75, "asymmetry": 0.73, "isotope": "25Mg", "quadrupole_coupling_size_MHz": 3.59, "highest_NQR_line_MHz": 0.993}, "Mg3": {"Vzz_1e21_V_per_m2": -0.99, "asymmetry": 0.91, "isotope": "25Mg", "quadrupole_coupling_size_MHz": 4.79, "highest_NQR_line_MHz": 1.28}, "Mg4": {"Vzz_1e21_V_per_m2": -1.16, "asymmetry": 0.49, "isotope": "25Mg", "quadrupole_coupling_size_MHz": 5.59, "highest_NQR_line_MHz": 1.61}, "Pt": {"Vzz_1e21_V_per_m2": 5.53, "asymmetry": 0.11, "Vzz_axis": "at 23° to its shortest bond (to Mg)"}, "Ga": {"Vzz_1e21_V_per_m2": 4.07, "asymmetry": 0.93, "isotope": "69Ga", "quadrupole_coupling_size_MHz": 16.8, "highest_NQR_line_MHz": 9.57}}}, "ground_state": {"method": "r²SCAN", "program": "dft", "energy_above_hull_meV_per_atom": 20, "magnetic_order": "none"}, "notes_on_the_results": {"notes": ["At Pt, a coarser mesh of k-points changes the gradient by 17%.", "By Löwdin's projections in the DFT code, Pt's d orbitals hold 9.52 electrons, and dxy + dx²−y² − (dxz + dyz)/2 − dz² is −0.02, with z along the axis of Vzz. These counts move charge from anions to cations, so they compare only between sites with like neighbours, and to about 0.03 electron. A positive imbalance makes Vzz more positive, but uneven p orbitals, which aren't counted, often outweigh it.", "The gradient at Pt is what is left of large parts that cancel.", "At Mg1, Mg2, Mg3, Mg4 and Ga, a coarser mesh of k-points may change the gradient by up to a quarter, or by 0.04 × 10²¹ V/m² where it is small.", "Where the asymmetry is near 1, Vzz's sign and axis say little."]}, "run_times": {"this_property": ["r²SCAN single point with electric field gradients (11 atoms, 960 k-points): 64 s on 4 vCPUs (Intel Xeon).", "r²SCAN single point with electric field gradients on a coarser k-mesh as a check (11 atoms, 480 k-points): 44 s on 4 vCPUs (Intel Xeon).", "r²SCAN single point (11 atoms, 480 k-points): 16 s on 16 vCPUs (AMD EPYC).", "Together these used 11 vCPU-minutes."]}}